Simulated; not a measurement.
{"formula": "C34H26F2N10O4Pd", "space_group": "P-1", "property": "electric field gradients and quadrupole couplings", "method": {"name": "r²SCAN+rVV10", "program": "dft", "known_error": "In our tests on 74 crystals, 83 quadrupole couplings of various elements lay typically 10% from the measured ones, and within 25% four times in five, though small ones can be far off."}, "notes": ["The gradients are for atoms at rest. Vzz is the tensor's principal value of largest size. A coupling is the size of eQVzz/h, for the isotope's tabulated quadrupole moment Q (Stone, IAEA, INDC(NDS)-0833, 2021). A site's number counts its element's sites in the structure's order.", "Our tests had no ²H, and no ¹⁴N in a molecule. Where water or a CH₃, NH₃ or NH₄ group turns, a measured coupling is an average, and can be far smaller."], "caution": "Some of these results are doubtful; see the notes after them.", "structure": {"cell": {"a": 8.669, "b": 9.611, "c": 10.413, "alpha": 108.02, "beta": 92.27, "gamma": 109.44}, "sites": [["Pd", "1a", 0, 0, 0], ["C", "2i", 0.0894, 0.062, 0.2956], ["C", "2i", 0.1153, 0.5662, 0.6784], ["C", "2i", 0.1581, 0.8607, 0.1533], ["C", "2i", 0.1384, 0.4495, 0.5734], ["C", "2i", 0.1612, 0.0499, 0.4108], ["C", "2i", 0.2322, 0.8423, 0.264], ["C", "2i", 0.2214, 0.7237, 0.7207], ["C", "2i", 0.2348, 0.9389, 0.3952], ["C", "2i", 0.2735, 0.4891, 0.5068], ["C", "2i", 0.2894, 0.3227, 0.1156], ["C", "2i", 0.3496, 0.2147, 0.0282], ["C", "2i", 0.357, 0.7609, 0.6516], ["C", "2i", 0.3825, 0.645, 0.5463], ["C", "2i", 0.3933, 0.4744, 0.1854], ["C", "2i", 0.3775, 0.5839, 0.9154], ["C", "2i", 0.4403, 0.4785, 0.8307], ["C", "2i", 0.4814, 0.7362, 0.9853], ["O", "2i", 0.1851, 0.2797, 0.7694], ["O", "2i", 0.396, 0.225, 0.6951], ["N", "2i", 0.0891, 0.9697, 0.169], ["N", "2i", 0.1784, 0.8293, 0.8238], ["N", "2i", 0.2372, 0.0656, 0.9606], ["N", "2i", 0.2903, 0.9667, 0.8737], ["N", "2i", 0.3342, 0.3188, 0.7613], ["H", "2i", 0.0302, 0.1463, 0.3013], ["H", "2i", 0.05, 0.3305, 0.5462], ["H", "2i", 0.1527, 0.7892, 0.0485], ["H", "2i", 0.1597, 0.1262, 0.5116], ["H", "2i", 0.1592, 0.2854, 0.1262], ["H", "2i", 0.2892, 0.755, 0.2468], ["H", "2i", 0.2932, 0.9287, 0.4841], ["H", "2i", 0.2478, 0.5432, 0.9257], ["H", "2i", 0.2932, 0.3996, 0.4231], ["H", "2i", 0.3473, 0.5568, 0.2524], ["H", "2i", 0.4401, 0.8823, 0.6821], ["H", "2i", 0.436, 0.82, 0.0513], ["H", "2i", 0.4864, 0.6765, 0.4929], ["F", "2i", 0.0147, 0.4733, 0.2558]], "relaxed_in": "r²SCAN+rVV10", "starting_structure": "a measured one from the Crystallography Open Database"}, "values": {"sites": {"Pd": {"Vzz_1e21_V_per_m2": null}, "C1": {"Vzz_1e21_V_per_m2": -2.97, "asymmetry": 0.93}, "C2": {"Vzz_1e21_V_per_m2": 4.25, "asymmetry": 0.99}, "C3": {"Vzz_1e21_V_per_m2": -2.84, "asymmetry": 0.94}, "C4": {"Vzz_1e21_V_per_m2": 2.21, "asymmetry": 0.3}, "C5": {"Vzz_1e21_V_per_m2": 3.19, "asymmetry": 0.08}, "C6": {"Vzz_1e21_V_per_m2": 3.08, "asymmetry": 0.07}, "C7": {"Vzz_1e21_V_per_m2": -1.91, "asymmetry": 0.62}, "C8": {"Vzz_1e21_V_per_m2": 3.95, "asymmetry": 0.03}, "C9": {"Vzz_1e21_V_per_m2": 2.71, "asymmetry": 0.09}, "C10": {"Vzz_1e21_V_per_m2": 2.39, "asymmetry": 0.29}, "C11": {"Vzz_1e21_V_per_m2": -2.83, "asymmetry": 0.82}, "C12": {"Vzz_1e21_V_per_m2": 2.59, "asymmetry": 0.28}, "C13": {"Vzz_1e21_V_per_m2": 2.85, "asymmetry": 0.04}, "C14": {"Vzz_1e21_V_per_m2": 3.25, "asymmetry": 0.24}, "C15": {"Vzz_1e21_V_per_m2": 3.22, "asymmetry": 0.24}, "C16": {"Vzz_1e21_V_per_m2": 2.57, "asymmetry": 0.96}, "C17": {"Vzz_1e21_V_per_m2": 2.21, "asymmetry": 0.35}, "O1": {"Vzz_1e21_V_per_m2": -21.7, "asymmetry": 0.76, "isotope": "17O", "quadrupole_coupling_size_MHz": 13.4, "highest_NQR_line_MHz": 3.69}, "O2": {"Vzz_1e21_V_per_m2": -21.4, "asymmetry": 0.82, "isotope": "17O", "quadrupole_coupling_size_MHz": 13.3, "highest_NQR_line_MHz": 3.62}, "N1": {"Vzz_1e21_V_per_m2": -4.3, "asymmetry": 0.1, "Vzz_axis": "at 60° to its shortest bond (to C)", "isotope": "14N", "quadrupole_coupling_size_MHz": 2.12, "highest_NQR_line_MHz": 1.65}, "N2": {"Vzz_1e21_V_per_m2": -8.0, "asymmetry": 0.46, "Vzz_axis": "at 62° to its shortest bond (to N)", "isotope": "14N", "quadrupole_coupling_size_MHz": 3.95, "highest_NQR_line_MHz": 3.42}, "N3": {"Vzz_1e21_V_per_m2": 5.48, "asymmetry": 0.27, "Vzz_axis": "at 17° to its shortest bond (to N)", "isotope": "14N", "quadrupole_coupling_size_MHz": 2.71, "highest_NQR_line_MHz": 2.21}, "N4": {"Vzz_1e21_V_per_m2": -10.2, "asymmetry": 0.06, "Vzz_axis": "at 50° to its shortest bond (to N)", "isotope": "14N", "quadrupole_coupling_size_MHz": 5.02, "highest_NQR_line_MHz": 3.85}, "N5": {"Vzz_1e21_V_per_m2": -2.2, "asymmetry": 0.51, "Vzz_axis": "at 60° to its shortest bond (to O)", "isotope": "14N", "quadrupole_coupling_size_MHz": 1.09, "highest_NQR_line_MHz": 0.954}, "H1": {"Vzz_1e21_V_per_m2": 2.77, "asymmetry": 0.07, "isotope": "2H", "quadrupole_coupling_size_MHz": 0.191, "highest_NQR_line_MHz": 0.147}, "H2": {"Vzz_1e21_V_per_m2": 2.91, "asymmetry": 0.07, "isotope": "2H", "quadrupole_coupling_size_MHz": 0.201, "highest_NQR_line_MHz": 0.155}, "H3": {"Vzz_1e21_V_per_m2": 2.76, "asymmetry": 0.08, "isotope": "2H", "quadrupole_coupling_size_MHz": 0.19, "highest_NQR_line_MHz": 0.147}, "H4": {"Vzz_1e21_V_per_m2": 2.83, "asymmetry": 0.05, "isotope": "2H", "quadrupole_coupling_size_MHz": 0.196, "highest_NQR_line_MHz": 0.149}, "H5": {"Vzz_1e21_V_per_m2": 2.74, "asymmetry": 0.07, "isotope": "2H", "quadrupole_coupling_size_MHz": 0.19, "highest_NQR_line_MHz": 0.146}, "H6": {"Vzz_1e21_V_per_m2": 2.89, "asymmetry": 0.07, "isotope": "2H", "quadrupole_coupling_size_MHz": 0.2, "highest_NQR_line_MHz": 0.153}, "H7": {"Vzz_1e21_V_per_m2": 2.83, "asymmetry": 0.03, "isotope": "2H", "quadrupole_coupling_size_MHz": 0.195, "highest_NQR_line_MHz": 0.148}, "H8": {"Vzz_1e21_V_per_m2": 2.87, "asymmetry": 0.04, "isotope": "2H", "quadrupole_coupling_size_MHz": 0.198, "highest_NQR_line_MHz": 0.151}, "H9": {"Vzz_1e21_V_per_m2": 2.88, "asymmetry": 0.07, "isotope": "2H", "quadrupole_coupling_size_MHz": 0.199, "highest_NQR_line_MHz": 0.153}, "H10": {"Vzz_1e21_V_per_m2": 2.92, "asymmetry": 0.02, "isotope": "2H", "quadrupole_coupling_size_MHz": 0.202, "highest_NQR_line_MHz": 0.152}, "H11": {"Vzz_1e21_V_per_m2": 2.87, "asymmetry": 0.05, "isotope": "2H", "quadrupole_coupling_size_MHz": 0.198, "highest_NQR_line_MHz": 0.151}, "H12": {"Vzz_1e21_V_per_m2": 2.92, "asymmetry": 0.07, "isotope": "2H", "quadrupole_coupling_size_MHz": 0.202, "highest_NQR_line_MHz": 0.155}, "H13": {"Vzz_1e21_V_per_m2": 2.85, "asymmetry": 0.06, "isotope": "2H", "quadrupole_coupling_size_MHz": 0.197, "highest_NQR_line_MHz": 0.151}, "F": {"Vzz_1e21_V_per_m2": 27.5, "asymmetry": 0.19}}}, "ground_state": {"method": "r²SCAN+rVV10", "program": "dft", "energy_above_hull_meV_per_atom": 377, "magnetic_order": "none"}, "notes_on_the_results": {"notes": ["In 10²¹ V/m², Vzz comes out as −8.22 (asymmetry 0.89) at Pd. That isn't given as a value, since it's what is left of large parts that cancel, on which our codes have disagreed.", "By Löwdin's projections, N2's p orbital along the axis of Vzz holds 1.53 electrons, and the two across it 1.13 each on average; N3's p orbital along the axis of Vzz holds 1.05 electrons, and the two across it 1.39 each on average; N4's p orbital along the axis of Vzz holds 1.48 electrons, and the two across it 1.04 each on average. These counts move charge from anions to cations, so they compare only between sites with like neighbours, and to about 0.03 electron. In our tests such counts followed large changes of a gradient, but not always those of about 10%.", "Where the asymmetry is near 1, Vzz's sign and axis say little.", "The remaining notes are on the crystal's structure and ground state.", "The crystal's relaxation moved far from the starting structure.", "Its volume ends 7% smaller than in the measured structure from which it began. The calculation leaves out thermal and zero-point expansion.", "In our tests on crystals of molecules, so narrow a gap in r²SCAN+rVV10 was typically 25 to 40% narrower than HSE06's."]}, "run_times": {"this_property": ["r²SCAN+rVV10 single point with electric field gradients (77 atoms, 60 k-points): 71 s on 16 vCPUs (Intel Xeon).", "r²SCAN+rVV10 single point (77 atoms, 60 k-points): 74 s on 16 vCPUs (Intel Xeon).", "Together these used 39 vCPU-minutes."]}}